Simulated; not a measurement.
{"step": "AlBr2Cl* → AlBr2* + Cl*", "face": "Al₃Ta(110)", "about": "Part of a network of reactions for the thermal atomic layer deposition of Al3Ta on itself. The slab was cut from the crystal at rev-vdW-DF2's lattice (a = 3.846, c = 8.550 Å), and is 8.1 Å thick, with its lowest 57% of atoms held and Al outermost. In rev-vdW-DF2 it had the lowest surface energy of 23 endings of 9 low-index faces that aren't polar, each in its smallest cell, at chemical potentials midway between those of the film's equilibria with its two neighbouring solids. In rev-vdW-DF2's tests of this slab with Cl, CO and an adatom, a finer k-mesh than the energies' moved an energy of adsorption by up to 0.01 eV (0.7%), a wider cell (where the site was the same) by 0.01 eV (0.6%), and more held layers by 0.04 eV (2.3%), where the percentages are of those energies' mean size.", "method": "Plane-wave PAW DFT in our DFT code. rev-vdW-DF2 made the structures and vibrations, from starts that learned potentials proposed, and r²SCAN+rVV10, optB88-vdW and RPBE are single points on those structures. optB88-vdW is close kin to rev-vdW-DF2, so their agreement shows little, and RPBE has no dispersion, so it binds large fragments too weakly. A star marks what is adsorbed. Each fragment is alone in its cell on a clean face, where a film that grows is crowded and rough. Energies are electronic, with no zero-point energy unless they say so. The slab is Al66Ta18, with its lowest 48 atoms held, in a cell of 1.40 nm² by 25 Å, with a dipole correction. Its k-mesh is 2×2 shifted for structures and 3×3 for energies, which are extrapolated from a Gaussian smearing of 0.2 eV. Each energy had a search for lower electronic states. rev-vdW-DF2's also tested for a magnet, and the other methods have spin only where it found one. Wavenumbers are with the slab held still, so by the reduced mass the stretch of a bond to one of its atoms is too low, by up to about half where that atom is much the lighter. Reactants and products are each at their lowest found, and apart, from runs that aren't among those timed here. Free molecules and solids were relaxed in rev-vdW-DF2 too, in cells and meshes of their own, and each method has one cutoff for them and the slab. Atoms count as bonded within 1.22 times the sum of their covalent radii plus 0.1 Å, and hollows of different stacking aren't told apart.", "search": "The learned potential PET-MAD began 18 scans and 40 guesses with the bonds half made, and refined the lowest, which it also tried at 24 other places. Another learned potential climbed from 32 copies of the lowest tops. DFT tried 2 of the lowest paths, and a lower one may exist. Moves between sites and conformers are taken to be faster than the step. One calculator jumped between all these structures, which is the likely cause of any warning on its trajectory's energy.", "known_errors": ["Against 15 barriers of small molecules on Ru, Rh, Ir and NiAl, derived from measurements (three are those of functionals that match molecular beams, one of them RPBE), the mean absolute error was 0.41 eV (46% of the mean size) in rev-vdW-DF2, 0.50 (55%) in r²SCAN+rVV10, 0.35 (39%) in optB88-vdW and 0.16 (18%) in RPBE. On average rev-vdW-DF2 put the 7 from the gas 0.56 eV (77%) too low, the 5 splittings on the surface 0.29 eV (31%) too low and the 3 recombinations 0.28 eV (22%) too high. In rev-vdW-DF2, 29 differences between them of over 0.2 eV (0.87 on average) were 58% off, and 86% had the right sign. So rev-vdW-DF2 missed our pass mark (0.2 eV and 25%, with differences under 50% off and 85% right in sign). RPBE met it. Trends between faces are barely tested. No measured case had a halogen, a precursor or a large ligand, or was on Mo or a silicide.", "In all 26 whole reactions that were checked against tabulated enthalpies (of metal halides, carbonyls and RuO₄), all four methods put the way from the gaseous precursor to the film too far uphill, by a mean 1.6 to 1.9 eV a molecule (47% to 57% of the mean size). Their spread doesn't show this error, and how it's shared among the steps is unknown.", "A random 162 steps were searched again on PET-MAD alone, about three times as hard and from another seed. In rev-vdW-DF2 its top was over 0.1 eV lower (about 14% of a typical barrier) in 24, and that much higher in 11. Only 10 of the lower ones were converged saddles that lead to the products, and those were at most 0.5 eV lower.", "As a test of the program alone, VASP made r²SCAN+rVV10 single points on the same structures for 1099 steps of smaller fragments without spin. Its barriers differed from our DFT code's by a mean 0.004 eV (0.6% of their mean size), and by at most 0.03."], "outcome": "In DFT a rough band between a minimum of the reactants and one of the products showed no saddle above both, so the top is the highest minimum on it.", "top_above_the_reactants_eV": {"rev-vdW-DF2": 0.34, "r²SCAN+rVV10": 0.39, "optB88-vdW": 0.34, "RPBE": 0.31, "range": "0.08 eV, 23% of their mean size (0.05 eV without RPBE)"}, "top_above_the_free_molecule_eV": {"rev-vdW-DF2": -2.07, "r²SCAN+rVV10": -2.13, "optB88-vdW": -2.04, "RPBE": -1.17, "range": "0.96 eV, 52% of their mean size (0.09 eV without RPBE)", "signs": "agree"}, "reaction_energy_eV": {"rev-vdW-DF2": 0.42, "r²SCAN+rVV10": 0.48, "optB88-vdW": 0.42, "RPBE": 0.31, "range": "0.17 eV, 42% of their mean size (0.06 eV without RPBE)", "signs": "agree"}, "rates": {"about": "By transition-state theory, at kT/h over the highest in free energy of the top and the two sides, with no tunnelling, diffusion or count of equivalent paths. Where two fragments meet, a constant is per site, and is to be multiplied by both coverages. The adsorbate's atoms vibrate harmonically on a rigid slab, with imaginary modes and those under 50 cm⁻¹ raised to that, which understates the entropy of what is loosely bound.", "°C": [200, 300, 400], "forward": {"rev-vdW-DF2_zero_point_change_to_the_top_eV": -0.01, "rev-vdW-DF2_prefactor_over_the_top_at_300_°C_per_s": "3.8e+13", "log10_rate_constant_per_s": {"rev-vdW-DF2": [9.0, 9.9, 10.5], "r²SCAN+rVV10": [8.4, 9.4, 10.1], "optB88-vdW": [9.0, 9.9, 10.5], "RPBE": [10.2, 10.9, 11.3], "range": [1.8, 1.5, 1.2], "range_without_RPBE": [0.6, 0.5, 0.4]}}, "backward": "In every method its free energy only falls, so it's at the theory's ceiling of kT/h, about 1e13 per s.", "from_the_gas": {"about": "Of an ideal gas that is trapped at every collision, and then either leaves or takes this step, on 15 sites a nm².", "collisions_per_site_and_s_at_10_Pa": [5400.0, 4900.0, 4500.0], "log10_chance_per_collision": {"rev-vdW-DF2": [0.0, 0.0, 0.0], "r²SCAN+rVV10": [0.0, 0.0, 0.0], "optB88-vdW": [0.0, 0.0, 0.0], "RPBE": [0.0, 0.0, 0.0], "range": [0.0, 0.0, 0.0], "range_without_RPBE": [0.0, 0.0, 0.0]}}}, "in_rev-vdW-DF2": {"apart": {"AlBr2Cl*": "Al to 4 Al and 1 Ta; Br to 1 Al (×2); Cl to 1 Al", "AlBr2*": "Al to 4 Al and 1 Ta; Br to 1 Al (×2)", "Cl*": "Cl to 2 Al"}, "along_the_path": {"before": {"eV_against_the_top_on_the_structures_mesh": -0.33, "parting_Al1–Cl4_Å": 2.33, "bonded": "Al to 4 Al and 1 Ta; Br to 1 Al (×2); Cl to 1 Al"}, "top": {"eV_against_the_top_on_the_structures_mesh": 0.0, "parting_Al1–Cl4_Å": 3.38, "bonded": "Al to 4 Al and 1 Ta; Br to 1 Al (×2); Cl to 2 Al"}, "after": {"eV_against_the_top_on_the_structures_mesh": 0.0, "parting_Al1–Cl4_Å": 3.38, "bonded": "Al to 4 Al and 1 Ta; Br to 1 Al (×2); Cl to 2 Al"}}, "at_the_top": {"bonds_to_the_slab_Å": {"Al1–Ta(s)": [2.6], "Al1–Al(s)": [2.9, 2.92, 2.94, 2.99], "Br2–Al(s)": [2.87], "Br3–Al(s)": [2.76], "Cl4–Al(s)": [2.41, 2.47]}, "own_bonds_Å": {"Al1–Br2": 2.38, "Al1–Br3": 2.4}, "bader_charge_e": -1.26, "bader_charges_e": {"Al1": 1.16, "Br2": -0.78, "Br3": -0.79, "Cl4": -0.86}, "work_function_eV": {"clean": 4.01, "with_it": 4.36}, "d_band_centre_of_the_bonded_atoms_when_clean_eV": 0.47, "largest_move_of_a_slab_atom_Å": 0.1, "wavenumbers_cm-1": "33 37 41 63 80 83 92 133 139 215 347 367", "structure_Å": "Al1 0.00 0.00 1.38; Br2 -1.23 -1.45 2.81; Br3 1.14 1.61 2.74; Cl4 2.69 -1.94 2.07; Ta(s) 0.06 -0.06 -1.22; Al(s) 1.43 -2.25 0.04; Al(s) -1.35 2.13 -0.04; Al(s) -1.36 -2.24 0.05; Al(s) 1.47 2.14 0.05; Al(s) 4.14 -2.20 0.09"}}, "notes": ["No barrier was sought between the gas and its adsorbed state.", "In rev-vdW-DF2, r²SCAN+rVV10, optB88-vdW the top lies below the reactants or the products, so the barrier is only the rise to the higher of those."], "run_times": ["a search for a fragment's poses with the learned potential PET-MAD (88 atoms): 349 s on 16 vCPUs (AMD EPYC).", "a search for a step's saddles with the learned potential PET-MAD (88 atoms): 899 s on 16 vCPUs (AMD EPYC).", "rev-vdW-DF2 search for a saddle and its ends in our DFT code, with the learned potential PET-MAD choosing the steps (88 atoms): 1,026 s on 16 vCPUs (AMD EPYC).", "rev-vdW-DF2 relaxation of a slab in our DFT code (84 atoms): 35 s on 16 vCPUs (AMD EPYC).", "rev-vdW-DF2 single point on a slab in our DFT code, with a search for lower electronic states, 3 runs (84 to 88 atoms): 18 to 315 s each on 16 vCPUs (AMD EPYC, Intel Xeon).", "r²SCAN+rVV10 single point on a slab in our DFT code, with a search for lower electronic states, 2 runs (84 to 88 atoms): 126 to 154 s each on 16 vCPUs (AMD EPYC).", "optB88-vdW single point on a slab in our DFT code, with a search for lower electronic states, 2 runs (84 to 88 atoms): 29 to 152 s each on 16 vCPUs (AMD EPYC, Intel Xeon).", "RPBE single point on a slab in our DFT code, with a search for lower electronic states, 2 runs (84 to 88 atoms): 28 to 51 s each on 16 vCPUs (AMD EPYC, Intel Xeon).", "searches for saddles and their ends with a learned potential, and not DFT (88 atoms): 6 s on one shared H100.", "rev-vdW-DF2 force constants of an adsorbate by finite differences in our DFT code (88 atoms): 482 s on 16 vCPUs (Intel Xeon)."]}